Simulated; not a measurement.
{"title": "A matched pair for the selective deposition of HfO₂: Hf(NMe₂)₄, with EtOH as the inhibitor, on TiSi₂(001) and on HfO₂", "precursor": "Hf(NMe₂)₄ [tetrakis(dimethylamido)hafnium]", "inhibitor": "EtOH [ethanol]", "co-reactant": "H₂O [water]", "series": ["Selective deposition: Hf(NMe₂)₄ [tetrakis(dimethylamido)hafnium], after EtOH [ethanol], on two surfaces. The first is each member in turn, and the second is amorphous HfO₂ with 6.7 OH per nm²", "Selective deposition: Hf(NMe₂)₄ [tetrakis(dimethylamido)hafnium], after each inhibitor, on two surfaces. The first is bare C54-TiSi₂(001), and the second is amorphous HfO₂ with 6.7 OH per nm²"], "method": "Plane-wave PAW DFT, on periodic slabs. Learned potentials quenched any glass and proposed the poses and paths, and r²SCAN+rVV10 refined the lowest, so it gives the structures, bond lengths and charges. The other functionals' energies are single points on those structures, with hybrids only where the slab has a gap. A lower pose or path may exist, and only a few sorts of first reaction were searched. On a layer those were up to three sorts at what is left of the surface, and one attack on the inhibitor.", "known_errors": "Such calculations failed our test of whether they predict a measured selectivity. A kinetic rule, which we fixed beforehand, turned their energies into a call of growth on one surface, on the other, or with no selectivity. It was right for 22 of 50 published cases (44%), where always saying “no selectivity” is right for 25. Of the 25 selective cases it got 6 and had 3 backwards, and it called 9 of the other 25 selective. Where all the functionals agreed it was right for 19 of 38. On 24 further cases it got 11, as does that same guess. This tests the slabs, the energies and that rule together, and says nothing of any one energy's accuracy. The simpler comparisons of rates that are given here weren't tested themselves, and neither they nor the methods' agreement should be read as a forecast of whether or where a film grows. Each surface is one small, ideal patch, which is taken to stay as it is. A rate is that of the most reactive site that was found, however scarce, so a face with few such sites can seem as reactive as one with many. Steps, grain boundaries, dirt, later reactions, the precursor's decomposition in the gas and the growth of nuclei are left out, so a ratio of first steps' rates isn't a film's selectivity. This method's transition states missed our check against measurements: r²SCAN+rVV10 put 18 of 19, mostly of small molecules on silicon and metals, lower against the gas than experiments do, and was off by 0.38 eV on average (76% of their mean size, or 3.7 decades in a rate at 250 °C), and rev-vdW-DF2 by 0.30 eV (59%). A second check judged r²SCAN+rVV10's mean errors by pass marks that we fixed beforehand. Its measurements are mostly of small molecules, and its desorptions mostly of weakly bound ones, near 200 K. The 55 free-energy barriers to desorption from metals were 22% off, mostly too high, which passes, but is no better than guessing one value for all (rev-vdW-DF2 was 30% off, mostly too low, and misses). Without Au and Ag r²SCAN+rVV10's error is 32%, which would miss. The 31 on bare oxides and graphite were 18% off, which passes (rev-vdW-DF2 was 29% off, and misses). The 20 prefactors of desorption were 1.5 decades off, mostly too high, which only just passes, but is no better than guessing one value for all. The 16 free-energy barriers to a first reaction on metals were 26% off, mostly too low, which misses (rev-vdW-DF2 was 26% off, mostly too low, and misses). The 14 free-energy barriers to a layer's decomposition on metals were 51% off, mostly too high, which misses, and is no better than guessing one value for all (rev-vdW-DF2 was 50% off, and misses). The worst was four times too high, in a perfect layer that left its fragments no free site, and 3 more layers gave no value. The 10 chances that a precursor reacts at a collision were 4.2 decades off, too high in 8, which misses, and is no better than guessing one value for all (rev-vdW-DF2 was 4.0 decades off, too high in 8, and misses). About half of those references are our estimates from the dose that saturates a face, whereas the calculation is for its best site. The 12 chances that H₂ or CH₄ reacts at a collision with a metal were 1.6 decades off, too high in 12, which passes (rev-vdW-DF2 was 1.0 decades off, too high in 10, and passes). The 43 full layers' densities were 27% off, which misses. On metals the outcome was right for 42 of 43 molecules that react on heating, and 18 of 27 that leave whole, which misses. Another 5 of its slowest cases hadn't ended. No rate was checked for a precursor of Mo, Ru or Hf, on a native oxide, or for any precursor on a layer. The TiSi₂(001) slab isn't in its lowest form. The values here count from the slab as it was prepared, unless they say otherwise. We didn't test whether a state has taken a lower form.", "definitions": "Energies are electronic ones, in eV, with no zero-point term. A binding energy, a top and a reaction energy count from the surface and the molecule apart, and are negative where they lie lower. A reaction's top is its highest saddle, or what stands in for one, and its products may lie higher still. Its barrier is that top above the whole molecule's bound state, as it's given. No barrier was searched between that state and the gas or a path's start, so the desorption barrier is taken as the binding's size. A reaction's values are those of the site where its path was followed, and its product may lie lower at another. A table of the fastest reaction's rates takes each method's own fastest at each temperature. But on a layer each reaction's way in from the gas was followed too, and gives the top where it's the harder step. A layer's loss counts from the intact layer, with any co-reactant apart. It's that of one of the better-held molecules, so a weaker one may go sooner, and the last ones later. A method that has no value for it is given r²SCAN+rVV10's in the fates. Those and the uptakes are a freshly dosed layer's, before any co-reactant. A star marks what is bound to the surface, and ·H a molecule or ligand that has taken up a hydrogen.", "rates": {"about": "Rates are by transition-state theory, from each named method's energies on r²SCAN+rVV10's structures, with a value for each temperature. The spread is the range of the methods' logarithms. rev-vdW-DF2 and optB88-vdW are close kin, so their agreement shows little. Gases are ideal, with their translation, rigid rotation, symmetry number and spin. Calculated vibrations are r²SCAN+rVV10's harmonic ones, of the whole molecule and of the surface's light atoms that it engages. A small imaginary one counts as real, and any under 50 cm⁻¹ is raised to that. Estimated vibrations come from a rule of ours, which turns a gas's rigid motions into soft vibrations and is fitted to calculated ones, so their prefactors are only typical ones. On 919 calculated states, most of them outside that fit, it misses the free energy's thermal part by 12% on average (about 13-fold in a rate at 280 °C), and by far more with bulky ligands, so it's shifted to match a like calculated state where there is one. For a bulky precursor that is bonded or reacting on an insulator's layer, that shift instead comes from fits of ours to how tightly its structure is held, made on about 4,000 calculated states. With each face left out in turn, they miss those states' thermal part by 5% on average (about threefold in a rate at 250 °C). They're less sure in the most crowded states, and at a top that is no saddle. On a conductor's layer the same fits are used, and are less sure, since they were made on insulators. They're corrected there by half of their mean miss on the clean face, for that precursor or else for others. Every site is taken to cover 0.2 nm², to match the calculated one, to ignore its neighbours and to trap each molecule that strikes it while it's empty. Desorption follows from that by detailed balance. “At once” marks a constant over kT/h, about 10¹³ s⁻¹, where this theory fails and no spread is given. A reaction's rate is how fast an unreacted site is converted for good, if that were its only reaction. A product can fall back until its by-product leaves, or until a further step uses it up, which is assumed to take a second. Only the time that a site spends unreacted is counted, so a rate can exceed that step's. A layer's group that leaves as a molecule counts as lost only once it's in the gas. An H atom that splits off an arriving molecule on a metal is assumed not to return. The rate includes the wait for a molecule, so it can't exceed the collisions, and methods that all reach that limit may still differ on the barrier. Tunnelling, other conformers and a weakly bound molecule's free gliding are left out, so the spread isn't the whole error. These are single steps on an ideal face, and not rates of growth.", "celsius": [150, 250, 350], "pressures_Pa": {"inhibitor": 100, "co-reactant": 100}}, "surfaces": {"TiSi₂(001)": {"is": "bare C54-TiSi₂(001)", "note": "This four-layer slab takes a slight (2×1) distortion, which is calculated and not a measured one.", "work_function_eV": {"r²SCAN+rVV10": 3.84}}, "HfO₂": {"is": "amorphous HfO₂ with 6.7 OH per nm²", "note": "This is one patch of 1.2 nm² of one glass, whose sites differ from each other and from other patches'.", "slab's_band_edges_from_the_vacuum_eV": {"r²SCAN+rVV10": {"highest_filled": -5.69, "lowest_empty": -1.4}, "HSE06-D3(BJ)": {"highest_filled": -6.39, "lowest_empty": -1.07}}}}, "precursor_on_the_clean_surfaces": {"TiSi₂(001)": {"whole_molecule": {"held_by": "2 bonds between its N and the face's Ti and 2 bonds between its Hf and the face's Si", "shortest_distances_Å": {"its N to the face's Ti": 2.12, "its Hf to the face's Si": 2.86}, "its_most_stretched_bond": "Hf–N, by 15%", "bader_charge_of_the_bound_molecule_e": -0.24, "binding_energy_eV": {"r²SCAN+rVV10": -3.48, "rev-vdW-DF2": -3.19, "optB88-vdW": -3.33, "spread": "0.29 eV (8%)"}, "vibrations": "calculated", "desorption": {"log10_rate_constant_per_second": {"r²SCAN+rVV10": [-16.4, -8.7, -3.6], "rev-vdW-DF2": [-13.1, -6.0, -1.3], "optB88-vdW": [-14.8, -7.4, -2.4], "spread": [3.3, 2.7, 2.3]}}}, "fastest_reaction_by_r²SCAN+rVV10_at_250_C": {"equation": "Hf(NMe₂)₄ → C₈H₂₃HfN₄* + H*, by C–H scission", "doubts": ["Some of these results are doubtful; see the notes after them."], "sort": "scission of one of its C–H bonds", "lengths_at_its_top_Å": {"C–H, parting": 1.62}, "bader_charge_of_the_gas's_atoms_at_its_end_e": -1.29, "reaction_energy_eV": {"r²SCAN+rVV10": -2.76, "rev-vdW-DF2": -2.57, "optB88-vdW": -2.61, "spread": "0.19 eV (7%)"}, "vibrations": "calculated", "notes_on_the_results": {"doubts": ["By r²SCAN+rVV10 at 250 °C its H could return within a second, so its rate holds only if that H is carried off.", "Its reaction energy is that of a lower form of the product, to which no way was calculated."]}}, "other_reactions": [{"equation": "Hf(NMe₂)₄ → Hf(NMe₂)₃* + NMe₂*", "doubts": ["Some of these results are doubtful; see the notes after them."], "r²SCAN+rVV10": {"reaction_energy_eV": -3.54}, "notes_on_the_results": {"doubts": ["At 250 °C its product mostly falls back.", "Its reaction energy is that of a lower form of the product, to which no way was calculated."]}}]}, "HfO₂": {"cell": "1.19 nm², 105 atoms before the gas, 1×1 k-points and 540 eV", "doubts": ["Some of these results are doubtful; see the notes after them."], "whole_molecule": {"held_by": "1 bond between its Hf and the face's O, 1 bond between its N and the face's Hf and 1 hydrogen bond between its N and the face's H", "shortest_distances_Å": {"its Hf to the face's O": 2.13, "its N to the face's Hf": 2.33, "its N to the face's H": 1.88}, "its_most_stretched_bond": "Hf–N, by 11%", "bader_charge_of_the_bound_molecule_e": 0.07, "binding_energy_eV": {"r²SCAN+rVV10": -2.19, "rev-vdW-DF2": -1.83, "optB88-vdW": -2.14, "HSE06-D3(BJ)": -2.18, "ωB97M-V": -2.24, "spread": "0.41 eV (19%)"}, "vibrations": "calculated", "desorption": {"log10_rate_constant_per_second": {"r²SCAN+rVV10": [-2.5, 2.2, 5.5], "rev-vdW-DF2": [1.7, 5.7, 8.3], "optB88-vdW": [-1.9, 2.7, 5.9], "HSE06-D3(BJ)": [-2.4, 2.3, 5.5], "ωB97M-V": [-3.2, 1.7, 5.0], "spread": [4.9, 4.0, 3.3]}}}, "fastest_reaction_by_r²SCAN+rVV10_at_250_C": {"equation": "O–H* + Hf(NMe₂)₄ → O–Hf(NMe₂)₃* + HNMe₂", "doubts": ["Some of these results are doubtful; see the notes after them."], "sort": "exchange of its NMe₂ with the face's O–H", "lengths_at_its_top_Å": {"O–H, parting": 1.1, "H–N, forming": 1.5, "Hf–O, forming": 2.56}, "desorption_barrier_of_the_by_product_eV": {"r²SCAN+rVV10": 1.08, "rev-vdW-DF2": 0.94, "optB88-vdW": 1.08, "HSE06-D3(BJ)": 0.92, "ωB97M-V": 1.17, "spread": "0.25 eV (23%)"}, "vibrations": "calculated and estimated", "notes_on_the_results": {"doubts": ["Another proposed path, which might be lower, came to nothing in DFT."]}}, "other_reactions": [{"equation": "Hf(NMe₂)₄ → HfC₈H₂₄N₄(H)*, with what it took from the face in brackets", "no_result": "DFT followed it, but its top, its product or its rate was unsound, so its values are left out. As calculated it wasn't clearly faster than those that are given, though it might be."}, {"equation": "Hf(NMe₂)₄ → Hf(NMe₂)₃* + NMe₂*", "no_result": "DFT followed it, but its top, its product or its rate was unsound, so its values are left out. As calculated it wasn't clearly faster than those that are given, though it might be."}], "notes_on_the_results": {"doubts": ["The face has rearranged under the bound molecule, in that 1 of its Hf–O bonds parted. The binding includes that, and no barrier to it was searched for."]}}}, "inhibitor_on_the_clean_surfaces": {"TiSi₂(001)": {"whole_molecule": {"held_by": "1 bond between its O and the face's Ti", "shortest_distances_Å": {"its O to the face's Ti": 2.13}, "bader_charge_of_the_bound_molecule_e": -0.01, "binding_energy_eV": {"r²SCAN+rVV10": -1.24, "rev-vdW-DF2": -1.15, "optB88-vdW": -1.2, "spread": "0.09 eV (7%)"}, "vibrations": "calculated", "desorption": {"log10_prefactor_per_second_at_250_C": 16.2, "log10_rate_constant_per_second": {"r²SCAN+rVV10": [2.7, 7.1], "rev-vdW-DF2": [3.8, 6.2, 7.8], "optB88-vdW": [3.2, 5.7, 7.4]}}}, "fastest_reaction_by_r²SCAN+rVV10_at_250_C": {"equation": "EtOH → OEt* + H*, by O–H scission", "doubts": ["Some of these results are doubtful; see the notes after them."], "sort": "scission of its O–H bond", "lengths_at_its_top_Å": {"O–H, parting": 1.3}, "bader_charge_of_the_gas's_atoms_at_its_end_e": -1.24, "reaction_energy_eV": {"r²SCAN+rVV10": -2.07, "rev-vdW-DF2": -2.02, "optB88-vdW": -2.08, "spread": "0.06 eV (3%)"}, "vibrations": "calculated", "log10_prefactor_per_second_at_250_C": 12.9, "notes_on_the_results": {"doubts": ["Its reaction energy is that of a lower form of the product, to which no way was calculated."]}}, "other_reactions": [{"equation": "EtOH → C₂H₅O* + H*, by C–H scission, with further changes of bonds", "r²SCAN+rVV10": {"reaction_energy_eV": -0.27}, "notes_on_the_results": {"doubts": ["Bonds other than its own changed too, and the energies include that."]}}]}, "HfO₂": {"cell": "1.19 nm², 105 atoms before the gas, 1×1 k-points and 540 eV", "whole_molecule": {"held_by": "1 bond between its O and the face's Hf and 1 hydrogen bond between its H and the face's O", "shortest_distances_Å": {"its O to the face's Hf": 2.28, "its H to the face's O": 1.73}, "its_most_stretched_bond": "O–H, by 4%", "bader_charge_of_the_bound_molecule_e": 0.01, "binding_energy_eV": {"r²SCAN+rVV10": -1.2, "rev-vdW-DF2": -1.04, "optB88-vdW": -1.2, "HSE06-D3(BJ)": -1.16, "ωB97M-V": -1.21, "spread": "0.17 eV (14%)"}, "vibrations": "calculated", "desorption": {"log10_prefactor_per_second_at_250_C": 17.5, "log10_rate_constant_per_second": {"r²SCAN+rVV10": [4.4, 7.0, 8.6], "rev-vdW-DF2": [6.4, 8.5], "optB88-vdW": [4.5, 7.0, 8.7], "HSE06-D3(BJ)": [4.9, 7.3, 9.0], "ωB97M-V": [4.4, 6.9, 8.6]}}}, "fastest_reaction_by_r²SCAN+rVV10_at_250_C": {"equation": "OH* + EtOH → OEt* + H₂O", "sort": "condensation of its O–H with the face's O–H group", "lengths_at_its_top_Å": {"O–H, parting": 1.18, "H–O, forming": 1.24, "Hf–O, forming": 2.22}, "reaction_energy_with_the_by_product_in_the_gas_eV": {"r²SCAN+rVV10": -0.07, "rev-vdW-DF2": -0.04, "optB88-vdW": -0.09, "HSE06-D3(BJ)": -0.12, "ωB97M-V": -0.05, "spread": "0.08 eV"}, "desorption_barrier_of_the_by_product_eV": {"r²SCAN+rVV10": 0.97, "rev-vdW-DF2": 0.82, "optB88-vdW": 0.91, "HSE06-D3(BJ)": 0.85, "ωB97M-V": 0.98, "spread": "0.16 eV (16%)"}, "vibrations": "calculated", "log10_prefactor_per_second_at_250_C": 13.0}, "other_reactions": [{"equation": "EtOH → OEt* + H*, by O–H scission", "r²SCAN+rVV10": {"reaction_energy_eV": -1.04}, "notes_on_the_results": {"doubts": ["At 250 °C its product mostly falls back."]}}]}}, "inhibitor_layers": {"TiSi₂(001)": {"form": "a layer of C₂H₅O and H from EtOH, held by O–Ti bonds (EtOH → C₂H₅O* + H*)", "molecules_in_the_cell": 8, "height_Å": 4.8, "bonds_to_the_face": {"O–Ti": {"for_each_molecule": 1.0, "mean_Å": 1.8}}, "share_of_the_face_hidden_from_above": 0.94, "widest_opening_from_above_Å": 0.9, "widest_opening_with_one_missing_Å": 1.5, "energy_of_adding_the_first_eV": {"r²SCAN+rVV10": -2.1, "rev-vdW-DF2": -2.06, "optB88-vdW": -2.13, "spread": "0.07 eV (3%)"}, "loss_by_heat": {"equation": "C₂H₅O* → C₂H₄ + OH*", "doubts": ["Some of these results are doubtful; see the notes after them."], "reaction_energy_with_the_by_product_in_the_gas_eV": {"r²SCAN+rVV10": 1.2, "rev-vdW-DF2": 1.17, "optB88-vdW": 1.27, "spread": "0.10 eV (8%)"}, "vibrations": "calculated", "log10_rate_per_molecule_per_second": {"rev-vdW-DF2": [-4.2, 1.3], "optB88-vdW": [-4.4, -1.1, 1.1]}, "notes_on_the_results": {"doubts": ["The layer is crowded, in that its weakest molecule gains 1.0 eV less than a lone one in r²SCAN+rVV10. Any one molecule's loss can relieve that, so a fast loss may only thin the layer."]}}, "loss_by_H₂O": {"equation": "C₂H₅O* + H₂O → EtOH + OH*", "doubts": ["Some of these results are doubtful; see the notes after them."], "note": "In r²SCAN+rVV10 its top is crossed far faster than this, and the rate is set by the escape of what leaves.", "reaction_energy_with_the_by_product_adsorbed_eV": {"r²SCAN+rVV10": -0.62, "rev-vdW-DF2": -0.42, "optB88-vdW": -0.41, "spread": "0.21 eV (34%)"}, "reaction_energy_with_the_by_product_in_the_gas_eV": {"r²SCAN+rVV10": 0.47, "rev-vdW-DF2": 0.51, "optB88-vdW": 0.65, "spread": "0.18 eV (38%)"}, "vibrations": "calculated", "log10_rate_per_molecule_per_second": {"r²SCAN+rVV10": [0.6, 1.6, 2.2], "rev-vdW-DF2": [0.2, 1.2, 1.9], "optB88-vdW": [-1.6, -0.2, 0.7], "spread": [2.2, 1.8, 1.5]}, "notes_on_the_results": {"doubts": ["Bonds changed as its surface was relaxed, so that may differ from its description.", "Its saddle is very loose, or another motion's.", "Bonds other than its own changed too, and the energies include that.", "The layer is crowded, in that its weakest molecule gains 1.0 eV less than a lone one in r²SCAN+rVV10. Any one molecule's loss can relieve that, so a fast loss may only thin the layer."]}}}, "HfO₂": {"form": "a layer of C₂H₅O from EtOH, held by O–Hf bonds, in place of some of the face's OH (EtOH + OH* → C₂H₅O* + H₂O)", "molecules_in_the_cell": 7, "molecules_per_nm2": 5.9, "height_Å": 2.4, "bonds_to_the_face": {"O–Hf": {"for_each_molecule": 1.7, "mean_Å": 2.14}}, "share_of_the_face_hidden_from_above": 0.85, "widest_opening_from_above_Å": 3.0, "widest_opening_with_one_missing_Å": 3.3, "face's_protons_left_in_the_cell": {"O–H": 1}, "energy_of_adding_the_first_eV": {"r²SCAN+rVV10": -0.16, "rev-vdW-DF2": -0.15, "optB88-vdW": -0.19, "HSE06-D3(BJ)": -0.18, "ωB97M-V": -0.16, "spread": "0.04 eV (25%)"}, "loss_by_heat": {"equation": "C₂H₅O* + H* → EtOH", "reaction_energy_with_the_by_product_in_the_gas_eV": {"r²SCAN+rVV10": 1.13, "rev-vdW-DF2": 0.88, "optB88-vdW": 1.02, "HSE06-D3(BJ)": 1.08, "ωB97M-V": 1.12, "spread": "0.25 eV (22%)"}, "vibrations": "calculated", "log10_rate_per_molecule_per_second": {"r²SCAN+rVV10": [5.6, 8.0, 9.4], "rev-vdW-DF2": [8.4, 9.7, 10.4], "optB88-vdW": [6.9, 8.9], "HSE06-D3(BJ)": [6.2, 8.4], "ωB97M-V": [5.7, 7.9]}, "notes_on_the_results": {"doubts": ["The step C₂H₅O* + H* → EtOH uses up a cell's 1 remaining acidic H, so by itself it can take at most 1 of its 7 molecules, and only thins the layer."]}}, "loss_by_H₂O": {"equation": "C₂H₅O* + H₂O → EtOH + OH*", "reaction_energy_with_the_by_product_in_the_gas_eV": {"r²SCAN+rVV10": 0.16, "rev-vdW-DF2": 0.16, "optB88-vdW": 0.26, "HSE06-D3(BJ)": 0.21, "ωB97M-V": 0.21, "spread": "0.10 eV (62%)"}, "vibrations": "calculated", "log10_rate_per_molecule_per_second": {"r²SCAN+rVV10": [3.8, 5.2, 5.0], "rev-vdW-DF2": [4.8, 4.5, 4.1], "optB88-vdW": [3.3, 4.5, 4.5], "HSE06-D3(BJ)": [4.3, 4.2, 3.9], "ωB97M-V": [3.2, 4.5]}}}}, "precursor_on_a_full_layer": {"TiSi₂(001)": {"note": "These take the layer as given, though r²SCAN+rVV10 doesn't show it to stay at 350 °C.", "not_searched": ["The products of scission of one of its C–H bonds didn't keep their bonds as DFT relaxed them."], "whole_molecule": {"held_by": "no bond or hydrogen bond, going by distances", "shortest_distances_Å": {"its Hf to an inhibitor's H": 3.3}, "height_of_its_Hf_above_the_undisturbed_layer's_highest_heavy_atom_Å": 3.8, "bader_charge_of_the_bound_molecule_e": 0.01, "binding_energy_eV": {"r²SCAN+rVV10": -0.62, "rev-vdW-DF2": -0.5, "optB88-vdW": -0.77, "spread": "0.27 eV (44%)"}, "vibrations": "estimated", "desorption": {"log10_rate_constant_per_second": {"r²SCAN+rVV10": ["at once", "at once", "at once"], "rev-vdW-DF2": ["at once", "at once", "at once"], "optB88-vdW": [11.2, 12.7, "at once"]}}}}}, "precursor_on_a_layer_with_one_molecule_missing": {"TiSi₂(001)": {"note": "These take the layer as given, though r²SCAN+rVV10 doesn't show it to stay at 350 °C.", "whole_molecule": {"held_by": "no bond or hydrogen bond, going by distances", "shortest_distances_Å": {"its H to an inhibitor's H": 2.0}, "height_of_its_Hf_above_the_undisturbed_layer's_highest_heavy_atom_Å": 2.4, "bader_charge_of_the_bound_molecule_e": 0.0, "binding_energy_eV": {"r²SCAN+rVV10": -0.83, "rev-vdW-DF2": -0.72, "optB88-vdW": -1.05, "spread": "0.33 eV (40%)"}, "vibrations": "estimated", "desorption": {"log10_prefactor_per_second_at_250_C": 19.1, "log10_rate_constant_per_second": {"r²SCAN+rVV10": [10.5, 12.2, "at once"], "rev-vdW-DF2": [11.8, "at once", "at once"], "optB88-vdW": [7.9, 10.1, 11.5], "spread": [3.9, null, null]}}}, "fastest_reaction_by_r²SCAN+rVV10_at_250_C": {"equation": "Hf(NMe₂)₄ → C₈H₂₃HfN₄* + H*, by C–H scission", "doubts": ["Some of these results are doubtful; see the notes after them."], "sort": "scission of one of its C–H bonds", "lengths_at_its_top_Å": {"C–H, parting": 2.26}, "reaction_energy_eV": {"r²SCAN+rVV10": 0.93, "rev-vdW-DF2": 1.09, "optB88-vdW": 0.8, "spread": "0.29 eV (31%)"}, "vibrations": "estimated", "log10_prefactor_per_second_at_250_C": 12.3, "notes_on_the_results": {"doubts": ["By r²SCAN+rVV10 at 250 °C its H could return within a second, so its rate holds only if that H is carried off.", "The precursor reacts much more slowly here than on the full layer. That layer's easiest path was tried here too, less the missing molecule, and did worse than there. A real gap has full layer around it, so this doesn't show that it blocks better.", "Its product has a HfC₈H₂₃N₄ with no bond to the face or the layer. Whether that would stay wasn't calculated.", "The search moved inhibitors by up to 1.7 Å across the face, and the energies include that. No barrier to those moves was calculated, so the layer may block more than this shows.", "Other bonds changed too, or an inhibitor was pushed up, and the energies include that."]}}}}, "comparison": {"about": "These are calculated steps on ideal slabs, and no forecast of whether or where a film grows, even where the methods agree. A rule that we built on such steps called 22 of 50 published cases of selective deposition rightly (44%), where always saying “no selectivity” gets 25. What follows comes from the same states as the rates above. The precursor's uptake is how often an empty site gains it for at least a second. Where the bound molecule stays that long, every collision is assumed to count, less any that a calculated saddle before that state turns back. Otherwise it's the collisions times the chance of its likeliest reaction that leaves its central atom there. It has a range where a product can fall back or carry that atom off, or where the whole molecule, if it ignored its neighbours, would fill most sites but leaves within a second, as the further step that uses that state up takes a second or no time. Where r²SCAN+rVV10 has a by-product leave within that second, its calculated exit is the further step, and gives no range. By our own criterion the inhibitor stays where a lone molecule takes the layer's form within 100 s at 100 Pa, and then can't return to the gas within a second. A form that loses an H to a metal, or an acidic one to a bare metallic nitride's N or a metal's adsorbed O (whose hop to the metal is assumed), stays instead unless it's over 0.2 eV uphill in free energy, with that H adsorbed or gone as H₂ at 0.1 Pa, and always where we lack the H's energy. The layer is then taken to be complete, unless heat removes one of its molecules, or takes one over the top of a scission on a metal (other than a β hydrogen's), within a second, which may only thin it, and the precursor then has no rate. Nor has it where a form that wouldn't last crosses such a top, or loses one of two fragments other than H, sooner than it returns to the gas. Otherwise, where no form stays the surface is taken to be clean, though a few molecules may still break there, and where only another form does, whose layer wasn't calculated, the precursor has no rate. A layer is full by our own cut-off on what a further molecule gains, and a missing molecule's site is as it was before the inhibitor came. Further bonds, cross-links and reactions of a molecule's leftover ligands are left out, and only a few sorts of loss were searched. A form that has given off a by-product is assumed not to return, though on a hydroxylated oxide it might, by taking a neighbouring OH's proton.", "the_inhibitor's_fate": {"TiSi₂(001)": {"rev-vdW-DF2": ["stays", "stays unless it decomposes", "thins or decomposes"], "optB88-vdW": ["stays", "stays unless it decomposes", "thins or decomposes"]}, "HfO₂": {"r²SCAN+rVV10": ["is thinned by heat", "is thinned by heat", "is thinned by heat"], "rev-vdW-DF2": ["is thinned by heat", "is thinned by heat", "is thinned by heat"], "optB88-vdW": ["is thinned by heat", "is thinned by heat", "is thinned by heat"], "HSE06-D3(BJ)": ["is thinned by heat", "is thinned by heat", "is thinned by heat"], "ωB97M-V": ["is thinned by heat", "is thinned by heat", "is thinned by heat"]}}, "log10_of_the_precursor's_uptake_on_TiSi₂(001)_over_that_on_HfO₂": {"without the inhibitor": {"r²SCAN+rVV10": [0.0, 0.0, 0.0], "rev-vdW-DF2": [0.0, 0.0, 0.2], "optB88-vdW": [0.0, 0.0, 0.0], "spread": [0.0, 0.0, 0.2]}}, "at_250_C": {"without the inhibitor": "By r²SCAN+rVV10, on TiSi₂(001) the precursor binds by 3.5 eV and stays, and is assumed to be taken up at every collision, which is an upper limit, as any barrier on its way in is left out. On HfO₂ the precursor is taken up by reacting (O–H* + Hf(NMe₂)₄ → O–Hf(NMe₂)₃* + HNMe₂), at about 10^4 s⁻¹. Its calculated uptake is within tenfold on the two by all 3 methods. It's over 1 s⁻¹ on both by all 3 methods."}}, "run_times": {"about": "Measured hours of all the calculations that this pair draws on, most of which other records share. A card is a GPU.", "programs": ["dft", "dft", "PET-MAD-S 1.6.0", "simple-dftd3 1.7"], "r²SCAN+rVV10": {"core_hours": 3387.87}, "rev-vdW-DF2": {"core_hours": 190.23}, "optB88-vdW": {"core_hours": 193.98}, "HSE06-D3(BJ)": {"core_hours": 29.49, "card_hours": 0.28}, "ωB97M-V": {"core_hours": 102.78, "card_hours": 0.59}, "searches, and other runs": {"core_hours": 1024.5, "card_hours": 0.38}}}